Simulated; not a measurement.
{"formula": "Ba2TiO4", "space_group": "P2_1/c", "property": "relaxed structure and ground state", "method": {"name": "MS2", "program": "VASP 6.6.1", "in_general": "The crystal is relaxed with density functional theory in VASP, a plane-wave PAW code, using MS2, a meta-GGA functional, with spin. DFT starts from a learned potential's guess (PET-MAD or PET-OMat) where that lies near the starting structure, and from the starting structure too where the guess goes far. A few collinear magnetic orders are tried wherever a moment survives, and the relaxation keeps the starting symmetry unless such an order lowers it. All this is at 0 K, for perfectly ordered crystals, without zero-point energy, spin–orbit coupling, a Hubbard U or long-range dispersion forces. VASP gives the energies, forces and stresses, and our own optimiser moves the atoms and the cell, with the stress corrected for the finite cutoff. In our tests, runs on one structure settled in states up to 0.17 eV per atom apart, and volumes were up to 8% too small."}, "values": {"volume_Å3_per_atom": 17.68, "density_g_per_cm3": 5.19, "formation_energy_eV_per_atom": -3.127, "band_gap_eV": 4.57, "least_direct_gap_eV": 4.68, "magnetic_order": "none"}, "structure": {"cell": {"a": 6.137, "b": 7.67, "c": 11.85, "beta": 117.42}, "sites": [["Ba", "4e", 0.0248, -0.0022, 0.3007], ["Ba", "4e", 0.3059, 0.1604, 0.0736], ["Ti", "4e", 0.3442, 0.7196, 0.0833], ["O", "4e", 0.1414, 0.6759, 0.6372], ["O", "4e", 0.2631, 0.6809, 0.4288], ["O", "4e", 0.2772, 0.0095, 0.5641], ["O", "4e", 0.3322, 0.2422, 0.8093]], "relaxed_in": "MS2", "starting_structure": "a measured one from the Crystallography Open Database", "before_relaxation": {"space_group": "P2_1/c", "cell": {"a": 6.096, "b": 7.681, "c": 11.902, "beta": 117.77}, "sites": [["Ba", "4e", 0.0285, 0.0002, 0.3006], ["Ba", "4e", 0.31, 0.1588, 0.0754], ["Ti", "4e", 0.3413, 0.7202, 0.0824], ["O", "4e", 0.1445, 0.6757, 0.6396], ["O", "4e", 0.2505, 0.6801, 0.4267], ["O", "4e", 0.2872, 0.0066, 0.569], ["O", "4e", 0.3333, 0.2366, 0.8143]]}}, "measured": ["Measured at an unlisted temperature: a = 6.096 Å, b = 7.681 Å, c = 11.902 Å and β = 117.77° (Wu and Brown, Acta Crystallographica B 29, 2009, 1973; COD 2107242). The relaxed volume is 0.4% larger. In the measured cell, the relaxed fractional coordinates put every atom within 0.08 Å of its measured place."], "notes_on_the_results": {"notes": ["Relaxed Ba₂TiO₄: space group P2_1/c, 28 atoms in the primitive cell, 17.68 Å³ per atom, 5.19 g/cm³", "Neighbours: Ba1 has 8 O at 2.69 to 2.96 Å. Ba2 has 7 O at 2.54 to 3.27 Å [1 more O at 3.48 Å]. Ti has 4 O (1 at 1.80, 1 at 1.82 and 2 at 1.83 Å) [TiO₄ tetrahedron, angles 105 to 113°]. O1 and O2 have 1 Ti at 1.83 Å and 4 Ba at 2.66 to 3.07 Å. O3 has 1 Ti at 1.80 Å and 3 Ba (1 at 2.54, 1 at 2.77 and 1 at 2.96 Å). O4 has 1 Ti at 1.82 Å and 4 Ba (3 at 2.69 to 2.82 and 1 at 3.27 Å). The shortest Ba–Ti distance is 3.39 Å and Ba–Ba 3.89 Å.", "Formation energy: −3.127 eV per atom, from bcc Ba (space group Im-3m), hcp Ti (space group P6_3/mmc) and O₂ molecules.", "Magnetism: no moments survive from a start with parallel spins.", "Band gap (MS2): 4.57 eV, indirect, from the zone-boundary point k = (0.5, 0, 0) to Γ. The least direct gap is 4.68 eV, at Γ. Here k is in the reciprocal axes of the conventional cell."]}, "run_times": {"this_calculation": ["VASP, MS2 single point (28 atoms, 12 k-points, spin-polarised, light settings): 14 min on 4 vCPUs (Intel Xeon).", "VASP, MS2 single point (28 atoms, 40 k-points): 7.2 min on 16 vCPUs (Intel Xeon).", "The learned potential PET-OMat, finite-difference Hessian to precondition DFT's relaxation (28 atoms): 11 s on 4 vCPUs (Intel Xeon).", "VASP, MS2 relaxation (28 atoms, 12 k-points, 5 steps): 13 min on 16 vCPUs (Intel Xeon).", "VASP, MS2 single point with band energies (28 atoms, 24 k-points, bands at 104 k-points): 51 min on 16 vCPUs (AMD EPYC).", "Together these used 20 vCPU-hours."]}}